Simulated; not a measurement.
{"formula": "Nb2Ge", "space_group": "Pnma", "property": "orbital make-up of the electronic states", "method": {"name": "r²SCAN, with Löwdin's projections of the states", "program": "our DFT code", "known_error": "In our tests on 61 crystals, our DFT code and VASP agreed within 0.05 eV on a centre and 1 point on a share nine times in ten, but another choice of orbitals often changes a share by 10 to 60% of itself, and typically moves a centre by 0.1 eV, or by 0.3 for an early metal's d and 0.7 for a metal's p."}, "notes": ["Our DFT code projects the states on free atoms' orbitals, made orthogonal by Löwdin's method, and our own script averages over energy, so counts and shares are approximate.", "A shell's centre is the mean energy of the middle 80% of its filled states, over all its element's atoms, and its marks are the means around their 10% and 90% points. Its count includes its share of the bonds, so a formally empty shell has one too.", "Energies are from the Fermi level, and states are counted down to −17 eV. A shell may have gaps between its marks, so its centre is a mean and needn't be a level. Weight in a distant band can pull a mark far out, and the centre too.", "Densities of states are of both spins, and are converged to about 5%, except beside narrow peaks and in dips. Those at the Fermi level are averaged over about 0.1 eV, so beside a steep edge they take in its tail.", "The rest of the states lies in shells that aren't named, such as most elements' outer s, or in no orbital, as between the atoms. Most metals' empty p shells aren't projected on, so their neighbours' counts and shares take in part of that weight."], "structure": {"cell": {"a": 6.821, "b": 3.545, "c": 8.497}, "sites": [["Nb", "4c", 0.0491, 0.25, 0.1714], ["Nb", "4c", 0.1369, 0.25, 0.5629], ["Ge", "4c", 0.2444, 0.25, 0.8605]], "relaxed_in": "r²SCAN", "starting_structure": "a calculated one from the Alexandria database"}, "values": {"filled_shells": {"Nb 4d": {"electrons_per_atom": 4.3, "centre_eV": -2.42, "lower_mark_eV": -5.6, "upper_mark_eV": -0.8}, "Ge 4s": {"electrons_per_atom": 1.2, "centre_eV": -9.69, "lower_mark_eV": -10.4, "upper_mark_eV": -7.1}, "Ge 4p": {"electrons_per_atom": 2.9, "centre_eV": -3.67, "lower_mark_eV": -5.3, "upper_mark_eV": -1.7}}, "states_at_the_fermi_level_per_eV_per_atom": 0.37, "mean_states_per_eV_per_atom_in_ranges_from_the_fermi_level": {"−1.5 to 0 eV": 0.56, "−0.3 to 0 eV": 0.35, "0 to 0.3 eV": 0.42, "0 to 1.5 eV": 0.65}, "shares_at_the_fermi_level_percent": {"Nb 4d": 89, "Ge 4p": 6, "Ge 4s": 1, "the rest": 4}, "states_at_the_fermi_level_per_eV_per_atom_of_its_element": {"Nb 4d": 0.49, "Ge 4s": 0.006, "Ge 4p": 0.068}}, "ground_state": {"method": "r²SCAN", "program": "our DFT code", "energy_above_hull_meV_per_atom": 0, "magnetic_order": "none"}, "notes_on_the_results": {"notes": ["Within 1.5 eV of the Fermi level the density of states, per eV and atom and averaged over about 0.1 eV, is highest (1.20) at the lower end of that range. Within 1.5 eV of the Fermi level it is lowest (0.27) at −0.45 eV."]}, "run_times": {"this_property": ["Our DFT code, r²SCAN single point with density of states (12 atoms, 250 k-points, 1,520-point k-mesh for the density of states): 23 s on 16 vCPUs (AMD EPYC)."]}}